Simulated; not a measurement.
{"formula": "BaMgGa2Al", "space_group": "I-4m2", "property": "orbital make-up of the electronic states", "method": {"name": "r²SCAN, with Löwdin's projections of the states", "program": "our DFT code", "known_error": "In our tests on 61 crystals, our DFT code and VASP agreed within 0.05 eV on a centre and 1 point on a share nine times in ten, but another choice of orbitals often changes a share by 10 to 60% of itself, and typically moves a centre by 0.1 eV, or by 0.3 for an early metal's d and 0.7 for a metal's p."}, "notes": ["Our DFT code projects the states on free atoms' orbitals, made orthogonal by Löwdin's method, and our own script averages over energy, so counts and shares are approximate.", "A shell's centre is the mean energy of the middle 80% of its filled states, over all its element's atoms, and its marks are the means around their 10% and 90% points. Its count includes its share of the bonds, so a formally empty shell has one too.", "Energies are from the Fermi level, and states are counted down to −17 eV. A shell may have gaps between its marks, so its centre is a mean and needn't be a level. Weight in a distant band can pull a mark far out, and the centre too.", "Densities of states are of both spins, and are converged to about 5%, except beside narrow peaks and in dips. Those at the Fermi level are averaged over about 0.1 eV, so beside a steep edge they take in its tail.", "The rest of the states lies in shells that aren't named, such as most elements' outer s, or in no orbital, as between the atoms. Most metals' empty p shells aren't projected on, so their neighbours' counts and shares take in part of that weight.", "The empty d shell of Ba is projected on for the shares, and not for the counts.", "The d shell of Ba is wide enough to take in part of the neighbours' states, so its weight at the Fermi level can be too high.", "These states are calculated without spin–orbit coupling, which would split Ba 5p."], "structure": {"cell": {"a": 4.546, "c": 11.557}, "sites": [["Ba", "2a", 0, 0, 0], ["Mg", "2c", 0, 0.5, 0.25], ["Ga", "4e", 0, 0, 0.3851], ["Al", "2d", 0, 0.5, 0.75]], "relaxed_in": "r²SCAN", "starting_structure": "a calculated one from the Open Quantum Materials Database"}, "values": {"filled_shells": {"Ba 5p": {"electrons_per_atom": 5.9, "centre_eV": -13.47, "lower_mark_eV": -13.6, "upper_mark_eV": -12.5}, "Ga 4s": {"electrons_per_atom": 1.3, "centre_eV": -6.31, "lower_mark_eV": -8.1, "upper_mark_eV": -2.6}, "Ga 4p": {"electrons_per_atom": 2.8, "centre_eV": -2.14, "lower_mark_eV": -6.3, "upper_mark_eV": -0.5}, "Al 3p": {"electrons_per_atom": 2.4, "centre_eV": -2.94, "lower_mark_eV": -7.4, "upper_mark_eV": -0.8}}, "states_at_the_fermi_level_per_eV_per_atom": 0.34, "mean_states_per_eV_per_atom_in_ranges_from_the_fermi_level": {"−1.5 to 0 eV": 0.5, "−0.3 to 0 eV": 0.36, "0 to 0.3 eV": 0.29, "0 to 1.5 eV": 0.35}, "shares_at_the_fermi_level_percent": {"Ga 4p": 49, "Ba 5d": 28, "Al 3p": 11, "Ga 4s": 3, "the rest": 10}, "states_at_the_fermi_level_per_eV_per_atom_of_its_element": {"Ba 5d": 0.48, "Ga 4s": 0.022, "Ga 4p": 0.42, "Al 3p": 0.18}}, "ground_state": {"method": "r²SCAN", "program": "our DFT code", "energy_above_hull_meV_per_atom": 0, "magnetic_order": "none"}, "notes_on_the_results": {"notes": ["Within 1.5 eV of the Fermi level the density of states, per eV and atom and averaged over about 0.1 eV, is highest (0.78) at −0.90 eV. It stays above half of that from −1.88 to −0.38 eV, which reaches beyond those 1.5 eV. Within 1.5 eV of the Fermi level it is lowest (0.19) at +0.35 eV."]}, "run_times": {"this_property": ["Our DFT code, r²SCAN single point with density of states, 2 runs (5 atoms, 9×9×9 k-mesh, 16×16×16 k-mesh for the density of states): 18 s each on 16 vCPUs (AMD EPYC).", "Of these, the runs added for the analysis of the shells (methods run: r²SCAN) used 4.8 vCPU-minutes.", "Of these, the runs added for the analysis of the Fermi level (methods run: r²SCAN) used 4.8 vCPU-minutes.", "A calculation may also rest on runs that weren't added for it."]}}